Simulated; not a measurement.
{"formula": "Sc3CoNi8", "space_group": "R3m", "property": "orbital make-up of the electronic states", "method": {"name": "r²SCAN, with Löwdin's projections of the states", "program": "our DFT code", "known_error": "In our tests on 61 crystals, our DFT code and VASP agreed within 0.05 eV on a centre and 1 point on a share nine times in ten, but another choice of orbitals often changes a share by 10 to 60% of itself, and typically moves a centre by 0.1 eV, or by 0.3 for an early metal's d and 0.7 for a metal's p."}, "notes": ["Our DFT code projects the states on free atoms' orbitals, made orthogonal by Löwdin's method, and our own script averages over energy, so counts and shares are approximate.", "A shell's centre is the mean energy of the middle 80% of its filled states, over all its element's atoms, and its marks are the means around their 10% and 90% points. Its count includes its share of the bonds, so a formally empty shell has one too.", "Energies are from the Fermi level, and states are counted down to −12 eV, or −17 for Sc 3d. A shell may have gaps between its marks, so its centre is a mean and needn't be a level. Weight in a distant band can pull a mark far out, and the centre too.", "Densities of states are of both spins, and are converged to about 5%, except beside narrow peaks and in dips. Those at the Fermi level are averaged over about 0.1 eV, so beside a steep edge they take in its tail.", "The rest of the states lies in shells that aren't named, such as most elements' outer s, or in no orbital, as between the atoms. Most metals' empty p shells aren't projected on, so their neighbours' counts and shares take in part of that weight.", "The d shell of Sc is wide enough to take in part of the neighbours' states, so its weight in the filled states and at the Fermi level can be too high.", "The remaining notes are on the crystal's structure and ground state.", "r²SCAN puts the magnetic metals Cr, Fe and Co too low in energy beside many of their compounds, so one that has been made can seem unstable, most of all where that element is among its competing phases.", "r²SCAN can give a metal moments that are too large, or that the real one lacks, and can choose the wrong order."], "values": {"filled_shells": {"Sc 3d": {"electrons_per_atom": 2.0, "centre_eV": -2.37, "lower_mark_eV": -4.5, "upper_mark_eV": -0.4}, "Co 3d": {"electrons_per_atom": 7.7, "centre_eV": -2.07, "lower_mark_eV": -3.8, "upper_mark_eV": -0.5}, "Ni 3d": {"electrons_per_atom": 8.9, "centre_eV": -2.06, "lower_mark_eV": -3.6, "upper_mark_eV": -0.6}}, "states_at_the_fermi_level_per_eV_per_atom": 0.72, "mean_states_per_eV_per_atom_in_ranges_from_the_fermi_level": {"−1.5 to 0 eV": 1.74, "−0.3 to 0 eV": 1.02, "0 to 0.3 eV": 0.53, "0 to 1.5 eV": 0.71}, "shares_at_the_fermi_level_percent": {"Ni 3d": 63, "Sc 3d": 14, "Co 3d": 7, "the rest": 16}, "states_at_the_fermi_level_per_eV_per_atom_of_its_element": {"Sc 3d": 0.41, "Co 3d": 0.57, "Ni 3d": 0.68}}, "structure": {"cell": {"a": 4.77, "c": 23.485}, "sites": [["Sc", "3a", 0, 0, 0], ["Sc", "3a", 0, 0, 0.13], ["Sc", "3a", 0, 0, 0.5162], ["Co", "3a", 0, 0, 0.6345], ["Ni", "3a", 0, 0, 0.3188], ["Ni", "3a", 0, 0, 0.819], ["Ni", "9b", 0.1673, 0.8327, 0.4016], ["Ni", "9b", 0.1682, 0.8318, 0.9028]], "relaxed_in": "r²SCAN", "starting_structure": "a calculated one from the Alexandria database"}, "ground_state": {"method": "r²SCAN", "program": "our DFT code", "energy_above_hull_meV_per_atom": 30, "magnetic_order": "ferromagnetic"}, "notes_on_the_results": {"notes": ["Within 1.5 eV of the Fermi level the density of states, per eV and atom and averaged over about 0.1 eV, is highest (2.84) at −1.05 eV. Within 1.5 eV of the Fermi level it is lowest (0.48) at +0.25 eV."]}, "run_times": {"this_property": ["Our DFT code, r²SCAN single point with density of states (12 atoms, 9×9×9 k-mesh, 16×16×16 k-mesh for the density of states, spin-polarised): 3.1 min on 16 vCPUs (AMD EPYC)."]}}